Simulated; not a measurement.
{"formula": "Mn2CoGaC", "space_group": "P4/mmm", "property": "magnetic ground state among collinear orders", "method": {"name": "r²SCAN", "program": "dft", "known_error": "On metals of V to Ni other than oxides and halides in our tests, it told rightly whether a magnet has a net moment or is an antiferromagnet in 82 of 96, made strong magnets' net moments 14% too large on average, and gave moments to 13 of 22 that have no magnetic order. Its competing phases and elements may have used any of our builds. Put on one zero, their energies agreed within 0.13 meV per atom in nine of ten, but about one magnetic run in fifty ended in another state."}, "notes": ["The moments are spins alone, and a site's is that within a sphere whose radius is about 0.4 of its atom's shortest bond.", "Moments that are too large can reverse the polarisation's sign, as they do in iron.", "r²SCAN puts the magnetic metals Cr, Fe and Co too low in energy beside many of their compounds, so one that has been made can seem unstable, most of all where that element is among its competing phases.", "In our tests r²SCAN made most magnetic metals' net moments too large, a few by over half. A weak moment can be several times too large, and even a large one may not be real."], "caution": "Some of these results are doubtful; see the notes after them.", "values": {"magnetic_order": "ferromagnetic", "kind_of_order_is_decided_in_this_method": false, "net_moment_μB_per_formula_unit": 7.46, "magnetisation_T": 1.47, "site_moments_μB": {"Mn": 2.94, "Co": 1.17, "Ga": -0.18, "C": -0.16}, "spin_polarisation_at_fermi_level_percent": -27, "list_of_orders": [{"order": "parallel spins", "energy_meV_per_magnetic_atom": 0}, {"order": "spins opposed in half of the Co–Mn pairs at 2.73 Å, none of the Mn–Mn pairs at 2.80 Å and all at 3.76 Å", "energy_meV_per_magnetic_atom": 9.9}, {"order": "spins opposed in half of the Co–Mn pairs at 2.73 Å, half of the Mn–Mn pairs at 2.80 Å and all at 3.76 Å (1.5 μB on Co)", "energy_meV_per_magnetic_atom": 14.4}]}, "structure": {"cell": {"a": 3.96, "c": 3.76}, "sites": [["Mn", "2e", 0, 0.5, 0.5], ["Co", "1a", 0, 0, 0], ["Ga", "1c", 0.5, 0.5, 0], ["C", "1b", 0, 0, 0.5]], "relaxed_in": "r²SCAN", "starting_structure": "a calculated one from the Alexandria database"}, "ground_state": {"method": "r²SCAN", "program": "dft", "energy_above_hull_meV_per_atom": 138}, "notes_on_the_results": {"notes": ["By their coarse meshes of k-points, the list's energies can be several meV off.", "The polarisation is averaged over about 0.1 eV, and is negative since it favours the minority spin.", "The magnetic order is undecided, since the lowest states are too close to rank with confidence. One of them has opposed spins and no net moment, and the values are for another.", "This is the lowest state found from nine collinear starts. The list's distances and energies, per Mn or Co atom, are from rougher runs with fewer k-points, on the structure relaxed from parallel spins. With the two compared states relaxed and with the full k-points, the best other state (spins opposed in half of the Co–Mn pairs at 2.73 Å, half of Mn–Mn at 2.80 Å and all at 3.76 Å) lies 1.6 meV per Mn or Co atom higher. The list leaves out further states, from +60 up.", "The best other state, which lay at +14.4 meV per Mn or Co atom in the rougher runs, has relaxed into a structure that differs from the ground state's by a strain of up to 3.0%. A start with parallel spins that is relaxed from there reaches no clearly lower form."]}}